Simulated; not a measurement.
{"formula": "Ba2CuTaO6", "space_group": "Fm-3m", "property": "orbital make-up of the electronic states", "method": {"name": "r²SCAN, with Löwdin's projections of the states", "program": "our DFT code", "known_error": "In our tests on 61 crystals, our DFT code and VASP agreed within 0.05 eV on a centre and 1 point on a share nine times in ten, but another choice of orbitals often changes a share by 10 to 60% of itself, and typically moves a centre by 0.1 eV, or by 0.3 for an early metal's d and 0.7 for a metal's p."}, "notes": ["Our DFT code projects the states on free atoms' orbitals, made orthogonal by Löwdin's method, and our own script averages over energy, so counts and shares are approximate.", "A shell's centre is the mean energy of the middle 80% of its filled states, over all its element's atoms, and its marks are the means around their 10% and 90% points. Its count includes its share of the bonds, so a formally empty shell has one too.", "What a shell has below the lowest energy that is counted, as in the 2s bands of N, O and F, is left out, so its count can be short.", "Energies are from the valence-band top, and states are counted down to −12 eV, or −17 for Ba 5p. A shell may have gaps between its marks, so its centre is a mean and needn't be a level. Weight in a distant band can pull a mark far out, and the centre too.", "The shares of the highest filled and the lowest empty state are means over any states that are degenerate with them. Those within 0.3 eV can differ, since a flatter band nearby can outweigh that state.", "The rest of the states lies in shells that aren't named, such as most elements' outer s, or in no orbital, as between the atoms. Most metals' empty p shells aren't projected on, so their neighbours' counts and shares take in part of that weight.", "The empty d shell of Ba is projected on for the shares, and not for the counts.", "The d shell of Ba is wide enough to take in part of the neighbours' states, so its weight in the filled states can be too high.", "These states are calculated without spin–orbit coupling, which would split Ba 5p and Ta 5d.", "The remaining notes are on the crystal's structure and ground state.", "r²SCAN can choose the wrong magnetic order, or give one to a crystal that really has none."], "caution": "The crystal's structure or ground state is in some doubt; see the notes after the results.", "values": {"filled_shells": {"Ba 5p": {"electrons_per_atom": 5.9, "centre_eV": -10.0, "lower_mark_eV": -10.4, "upper_mark_eV": -8.2}, "Cu 3d": {"electrons_per_atom": 8.9, "centre_eV": -3.44, "lower_mark_eV": -5.1, "upper_mark_eV": -1.2}, "Ta 5d": {"electrons_per_atom": 2.5, "centre_eV": -3.33, "lower_mark_eV": -5.9, "upper_mark_eV": -2.1}, "O 2p": {"electrons_per_atom": 5.1, "centre_eV": -1.93, "lower_mark_eV": -4.6, "upper_mark_eV": -0.4}}, "shares_within_0.3_eV_of_the_valence_band_top_percent": {"O 2p": 94, "Cu 3d": 3, "Ba 5d": 1, "the rest": 2}, "shares_within_0.3_eV_of_the_conduction_band_bottom_percent": {"O 2p": 47, "Cu 3d": 45, "Ta 5d": 2, "the rest": 5}, "shares_of_the_highest_filled_state_percent": {"O 2p": 89, "Cu 3d": 7, "the rest": 3}, "shares_of_the_lowest_empty_state_percent": {"Cu 3d": 49, "O 2p": 39, "Ta 5d": 5, "the rest": 7}}, "structure": {"cell": {"a": 8.064}, "sites": [["Ba", "8c", 0.25, 0.25, 0.25], ["Cu", "4a", 0, 0, 0], ["Ta", "4b", 0.5, 0.5, 0.5], ["O", "24e", 0.253, 0, 0]], "relaxed_in": "r²SCAN", "starting_structure": "a calculated one from the Alexandria database"}, "ground_state": {"method": "r²SCAN", "program": "our DFT code", "energy_above_hull_meV_per_atom": 36, "magnetic_order": "antiferromagnetic"}, "notes_on_the_results": {"notes": ["The highest energy at which Ba 5p holds most of the states is −9.62 eV, and the next band begins 3.95 eV above that.", "The remaining notes are on the crystal's structure and ground state.", "Without a U, the gap in r²SCAN of a compound with moments on an open d shell can be several times too narrow."]}, "run_times": {"this_property": ["Our DFT code, r²SCAN single point with density of states, 2 runs (20 atoms, 6×6×6 k-mesh, 12×12×12 k-mesh for the density of states, spin-polarised): 84 to 91 s each on 16 vCPUs (AMD EPYC).", "Of these, the runs added for the analysis of the shells (methods run: r²SCAN) used 22 vCPU-minutes.", "Of these, the runs added for the analysis of the band edges (methods run: r²SCAN) used 24 vCPU-minutes.", "A calculation may also rest on runs that weren't added for it."]}}